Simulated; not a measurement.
{"formula": "Cu2HgGeSe2S2", "space_group": "Fmm2", "property": "Pockels effect", "method": {"name": "r²SCAN perturbation theory for χ⁽²⁾, the Raman tensors, the Born charges and the vibrations at Γ, in a clamped cell at 0 K and at low optical frequency", "program": "The DFT code, with our own scripts for combining those by Veithen, Gonze and Ghosez's formula", "known_error": "The error of these figures isn't known, since our tests against measurement counted no such run."}, "notes": ["Copper's filled 3d levels lie too high in r²SCAN, which often makes the gap far too narrow, so the electrons' response may be several times too large.", "A direction in square brackets is a lattice vector's.", "The values leave out spin–orbit coupling.", "The remaining notes are on the crystal's structure and ground state.", "r²SCAN puts Cu's and Ag's filled d levels too high, so such a compound's gap is typically 0.6 to 1.1 eV too narrow, and can close."], "caution": "Some of these results are doubtful; see the notes after them.", "structure": {"cell": {"a": 7.966, "b": 8.006, "c": 10.794}, "sites": [["Cu", "8b", 0.25, 0.25, 0], ["Hg", "4a", 0, 0, 0.2334], ["Ge", "4a", 0, 0, 0.7306], ["Se", "8c", 0, 0.2288, 0.8725], ["S", "8d", 0.2246, 0, 0.6008]], "relaxed_in": "r²SCAN", "starting_structure": "a calculated one from the Open Quantum Materials Database"}, "values": {"largest_r_pm_per_V": null, "largest_n3r_pm_per_V": null, "largest_n3r_over_the_permittivity_along_the_field_pm_per_V": null}, "ground_state": {"method": "r²SCAN", "program": "dft", "energy_above_hull_meV_per_atom": 23, "magnetic_order": "none"}, "notes_on_the_results": {"notes": ["This run failed a check, so its figures are only in these notes, as calculated, and aren't given as values. In r²SCAN the gap is only 0.22 eV, under our limit of 0.3 eV, below which a response of third order may be far off. In r²SCAN the least direct gap is only 0.22 eV, under our limit of 0.7 eV, below which a response of third order depends strongly on the gap, and may not be converged. In r²SCAN the least direct gap is only 0.22 eV, under our limit of 0.3 eV, below which the response to a field may not be converged.", "The electrons' response keeps r²SCAN's own gap, which is about 0.2 eV on its k-mesh, though a mesh can miss the band edges. The cell is clamped, as above its acoustic resonances, so the part that a piezoelectric strain adds is left out.", "r in pm/V, with its electrons' and its ions' parts in brackets, and x, y and z along a, b and c: r₃₃ = +32.7 (+28.5, +4.20), r₁₃ = +23.1 (+17.0, +6.17), r₅₁ = +20.2 (+16.3, +3.87), r₄₂ = −7.38 (−6.91, −0.47), r₂₃ = −4.40 (−6.57, +2.18), and symmetry gives the rest.", "The largest coefficient for any polarisation of the light and direction of the field is 35.1 pm/V, for light polarised along [101] and a field at θ = 33° from z and φ = 0° from x. The clamped permittivity along that field is 17.0.", "Of that coefficient, taken as positive, the electrons give +29.0 pm/V and the ions +6.12. The ions' largest parts come from the vibrations at 50 cm⁻¹ (+2.41 pm/V, with its kinetic energy 59% on Hg, 18% on Ge and 13% on Se), 139 cm⁻¹ (+1.82 pm/V, with 73% on Cu and 17% on Se) and 99 cm⁻¹ (+1.35 pm/V, with 48% on Cu, 33% on Ge and 15% on S).", "The electrons' refractive index n at low frequency is 3.500 for light polarised along a, 3.655 along b and 3.565 along c. A field E changes the refractive index n by −n³rE/2.", "The product n³r reaches 1565 pm/V, for about the same light and field as r.", "The ratio of n³r to the clamped permittivity along the field reaches 95.4 pm/V, for light polarised at θ = 24° from z and φ = 0° from x, and a field at θ = 18° from z and φ = 0° from x. There n is 3.554, the clamped permittivity is 16.1, and r is 34.2 pm/V, of which the electrons give +29.0 pm/V and the ions +5.20. The ions' largest parts come from the vibrations at 50 cm⁻¹ (+2.54 pm/V, with its kinetic energy 59% on Hg, 18% on Ge and 13% on Se) and 139 cm⁻¹ (+2.01 pm/V, with 73% on Cu and 17% on Se)."]}, "run_times": {"this_property": ["r²SCAN DFPT Raman tensors and χ⁽²⁾ with their ground state (8 atoms, 4×4×4 k-mesh, 8×8×8 k-mesh for the density and further k-points of its own for the field's response): 9.7 min on 16 vCPUs (AMD EPYC).", "r²SCAN DFPT Γ-point phonons, permittivity and Born charges with their ground state (8 atoms, 245 k-points, 11×11×11 k-mesh for the density and further k-points of its own for the field's response): 2.1 min on 16 vCPUs (AMD EPYC).", "Together these used 3.2 vCPU-hours."]}}